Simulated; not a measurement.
{"formula": "Li3Ba2TaN4", "space_group": "C2/c", "property": "effective masses", "method": {"name": "r²SCAN without spin–orbit coupling or phonons, as the bare bands' conductivity masses, averaged over each edge's carriers at 300 K", "program": "The DFT code and BoltzTraP2 26.3.1", "known_error": "In our tests against HSE06 with spin–orbit coupling, r²SCAN's mean masses were 8% off for the electrons of 12 semiconductors and 13% off for the holes of nine, which were mostly too light."}, "notes": ["A carrier's mass is the harmonic mean over directions.", "The distance to the next band is the least at one k-point, among the states within 0.1 eV of the edge.", "Coordinates of k are in the reciprocal axes of the conventional cell.", "The remaining notes are on the crystal's structure and ground state.", "The gap in r²SCAN is typically 20 to 30% too narrow, by our tests."], "values": {"electron_mass_mₑ": 1.2, "electron_masses_by_direction_mₑ": {"at 3° from [10−1]": 0.92, "along b": 1.1, "at 5° from [101]": 2.1}, "electron_density_of_states_mass_mₑ": 3.0, "effective_density_of_conduction_states_at_300_K_per_cm3": 1.3e+20, "conduction_bottom_at": "near k = (0.17, 0.25, 0.17)", "distance_to_the_next_conduction_band_eV": 0.05, "hole_mass_mₑ": 2.6, "hole_masses_by_direction_mₑ": {"at 3° from [101]": 1.3, "at 2° from [10−1]": 5.0, "along b": 5.8}, "hole_density_of_states_mass_mₑ": 6.1, "effective_density_of_valence_states_at_300_K_per_cm3": 3.8e+20, "valence_top_at": "near k = (0.49, 0.43, −0.48)", "distance_to_the_next_valence_band_eV": 0.0}, "structure": {"cell": {"a": 11.253, "b": 5.655, "c": 11.063, "beta": 118.79}, "sites": [["Li", "4e", 0, 0.1142, 0.25], ["Li", "8f", 0.1788, 0.2103, 0.5451], ["Ba", "8f", 0.1514, 0.2794, 0.1107], ["Ta", "4e", 0, 0.6345, 0.25], ["N", "8f", 0.078, 0.1631, 0.6629], ["N", "8f", 0.1373, 0.4276, 0.387]], "relaxed_in": "r²SCAN", "starting_structure": "a calculated one from the Materials Project"}, "ground_state": {"method": "r²SCAN", "program": "dft", "energy_above_hull_meV_per_atom": 0, "magnetic_order": "none"}, "run_times": {"this_property": ["r²SCAN single point with band energies, 6 runs (20 atoms, 30 k-points): from 10 s (bands at 47 k-points) to 27 s (bands at 286 k-points) on 16 vCPUs (AMD EPYC), summing to 2.0 min.", "r²SCAN single point with band energies (20 atoms, 30 k-points, bands at 2 k-points): 11 s on 4 vCPUs (AMD EPYC).", "BoltzTraP2, band interpolation and Boltzmann transport (20 atoms, 8 bands, 619 irreducible k-points): 28 s on 4 vCPUs (Intel Xeon).", "Together these used 35 vCPU-minutes."]}}